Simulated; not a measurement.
{"formula": "Mg2AsN3", "space_group": "Cmc2_1", "property": "point defect", "of": {"defect": "Mg on As's site"}, "method": {"name": "r²SCAN supercell at one k-point, searched from several starting structures in PBEsol, corrected for its size, and set against HSE06's band edges", "program": "VASP 6.6.1, with our DFT code for the band edges and the permittivity, and pydefect 0.10.1 for the correction", "known_error": "This sort of defect wasn't checked systematically, but donors' levels deeper than 0.1 eV were 0.4 eV from measured ones on average, and anion vacancies' 0.6 eV, and localised holes were up to 0.8 eV too deep; formation energies were 0.5 eV off for Schottky and Frenkel pairs, nearly all in halides, and a like calculation of neutral oxygen vacancies was 0.8 eV off."}, "notes": ["Charges from +3 to −3 were calculated, in a supercell of 72 atoms whose images lie 9.9 Å apart. There, at one mean-value k-point, away from Γ, VASP relaxed 29 defect structures with PBEsol, and then, with r²SCAN, the best at each charge that the defect held. A relaxation stops, often at its first step in the second functional, once it is predicted to gain under 4 meV more in the first or 8 meV in the second, and that gain is counted. One that runs out of steps may have up to 50 meV left. The size correction (after Kumagai and Oba) uses a static permittivity of 7.6 to 10.5 by axis.", "The remaining notes are on the crystal's structure and ground state.", "The gap in r²SCAN is typically 20 to 30% too narrow, by our tests."], "caution": "Some of these results are doubtful; see the notes after them.", "structure": {"cell": {"a": 9.93, "b": 5.745, "c": 5.036}, "sites": [["Mg", "8b", 0.1661, 0.163, 0], ["As", "4a", 0, 0.3334, 0.5005], ["N", "4a", 0, 0.3675, 0.8674], ["N", "8b", 0.1494, 0.1884, 0.4138]], "relaxed_in": "r²SCAN", "starting_structure": "a calculated one, made by putting other elements into a structure from the Materials Project or the Crystallography Open Database and relaxing it with the learned potential PET-OMat"}, "values": {"host_band_gap_eV": 4.1, "stable_charges": null, "transition_levels": [{"charges": "-1/-2", "above_valence_band_eV": null, "below_conduction_band_eV": null}, {"charges": "-2/-3", "above_valence_band_eV": 3.06, "below_conduction_band_eV": 1.04, "kind": "hole localised at the defect"}], "formation_energy_with_fermi_level_at_valence_band_top_eV": {"-1": null, "-2": 7.97, "-3": 11.03}, "formation_energy_with_fermi_level_in_mid_gap_eV": 3.87, "growth_for_these_energies": {"chemical_potentials_from_elements_at_0_K_eV": {"Mg": -1.34, "As": -0.05}, "in_equilibrium_with": ["solid MgAs₄ from the Materials Project", "solid Mg₃AsN from the Materials Project"]}, "unpaired_electrons": {"-2": 1, "-3": 0}}, "ground_state": {"method": "r²SCAN", "program": "our DFT code", "energy_above_hull_meV_per_atom": 0, "magnetic_order": "none"}, "notes_on_the_results": {"notes": ["Aligned by the mean electrostatic potential, HSE06's valence-band top lies 0.63 eV below r²SCAN's, and its conduction-band bottom 0.19 eV above r²SCAN's, whose gap is 3.28 eV with the supercell's settings. Unless it is said below, a deep level stays put while those edges move, so its depth changes by that edge's shift.", "The level (−1/−2) isn't given: a further hole may well be held like the one before it, but this method can't show how deeply. At the level (−2/−3) the hole is localised on and around one N (one with 4 Mg neighbours). Its energy is taken from the orbital that it empties, in the distorted cell with that orbital filled, since r²SCAN would spread it out, and moves with the valence-band top from r²SCAN to HSE06.", "At a charge of −3, it has 4 N at 1.95 to 2.03 Å, where As had 4 N at 1.76 to 1.86 Å. At a charge of +1, with two unpaired electrons and 84% of the atoms' spin on two N, it has 4 N at 1.90 to 2.04 Å, where As had 4 N at 1.76 to 1.86 Å, and lies 0.4 Å off the site, and 2 N atoms have moved 1.0 Å off their sites, and two N have formed a bond of 1.31 Å. At a charge of −2 the defect has the localised hole. 47% of its orbital is on one N, with 32% on another N nearby. The first N's 4 bonds to Mg, of 1.94 to 1.99 Å, lengthen by between 0.03 and 0.06 Å.", "By these energies the crystal can't form from N₂ at 1000 K and 1 bar (−1.03 eV for N), so the growth that needs the least of that gas is taken, whether or not it is the best.", "The following capture's numbers are only for information, and aren't settled, since the energy of one of its two charges isn't. At a charge of +1 the defect can capture an electron from the conduction-band bottom, which frees 2.33 eV. The atoms then move, by 4.6 amu^½ Å in mass-weighted distance, and give 1.16 eV to phonons, so the emission peaks at 1.18 eV. Of that relaxation, 0.23 eV is the correction for the cell's size, mostly for the ions' polarisation beyond it. The motion and its forces are only those within the cell. By the forces that set off that motion, the phonons' mean energy is 73 meV, and so the Huang–Rhys factor is 16. That makes the band 0.68 eV wide at half its height in the cold, and 0.72 eV at 300 K. The two states' parabolas cross 0.30 eV up, which is the classical barrier to capture without light. Any error in HSE06's gap passes into these energies. This capture is at the level (+1/0), 1.77 eV above the valence-band top and 2.33 eV below the conduction-band bottom. That isn't among the levels above, since the state at a charge of 0 misses being stable by 0.03 eV where it comes nearest. In that state, with one unpaired electron and 88% of the atoms' spin on two N, it has 4 N at 1.92 to 2.02 Å, where As had 4 N at 1.76 to 1.86 Å, and lies 0.3 Å off the site, and one N atom has moved 1.7 Å off its site, and two N have formed a bond of 1.39 Å.", "These further numbers aren't settled. States at a charge of +2 and −1 aren't counted, since this method can't put a further, loosely held hole on the same footing as the trapped first one. If they are counted, then by r²SCAN's own states, at +3, +2, +1, 0, −1, −2 and −3, without the trapped one, (+2/+1) lies 0.72 eV above the valence-band top, (+1/−1) lies 1.70 eV above the valence-band top and (−1/−2) lies 1.98 eV above the valence-band top.", "Whether a charge more positive than −1 is stable isn't known, since that turns on an energy that this method can't give.", "These numbers aren't settled, and are only for information. The charges that came out stable are +1, −2 and −3. With the Fermi level at the valence-band top, the formation energy came out at 2.74 eV at a charge of +1, 4.51 eV at 0 and 7.72 eV or less at −1. A bound isn't a run's energy, but that of the next charge with a weakly bound carrier added. Counted from the valence-band top, the runs put the level (+1/−2) at 1.74 eV.", "With the Fermi level less than 0.42 eV below the conduction-band bottom its energy is below zero, so it would form until it had pushed the Fermi level back.", "The size correction reaches 2.5 eV, so the energy at a charge of −3 is less sure. Each charge's spin was chosen at a k-point that splits degenerate levels, and in PBEsol unless another came close there, so a higher one may be the true one. Only the nearest neighbours are listed, so longer bonds may be left out. HSE06 often makes so wide a gap too narrow, by a few tenths of an eV or, in the widest, by over 2 eV, so levels may lie further from one edge or both than is given, and one just inside the true gap may be missed. The edges' error also passes into the formation energies of charged states, and of those with a shallow or localised carrier."]}, "run_times": {"this_property": ["Our DFT code, r²SCAN single point (12 atoms, 72 k-points): 6 s on 4 vCPUs (Intel Xeon 6975P-C).", "Our DFT code, HSE06 single point with band energies (12 atoms, 36 k-points, bands at 3 k-points): 38 s on 16 vCPUs (Intel Xeon).", "Our DFT code, r²SCAN single point with band energies (12 atoms, 126 k-points, bands at 4 k-points): 8 s on 4 vCPUs (AMD EPYC 9R14).", "Our DFT code, r²SCAN DFPT Γ-point phonons, permittivity and Born charges with their ground state (12 atoms, 72 k-points, further k-points of its own for the field's response): 28 s on 16 vCPUs (AMD EPYC).", "pydefect, finite-size charge corrections, 36 runs: 2 to 3 s each on 4 vCPUs (Intel Xeon), summing to 76 s.", "Its runs, timed or not, include those on the perfect crystal, and any on an element, but not those behind its hull of competing phases."]}}